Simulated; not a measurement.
{"formula": "PbSe", "space_group": "Fm-3m", "property": "point defect", "of": {"defect": "interstitial H"}, "method": {"name": "HSE06 supercell at one k-point, with the atoms held where r²SCAN+rVV10 left them after a search in PBEsol, and corrected for its size", "program": "VASP 6.6.1, with our DFT code for the band gap and the permittivities, our DFT code for the step to the valence-band top, and pydefect 0.10.1 for the correction", "known_error": "Hydrogen's levels were 0.09 eV from measured ones on average in eight semiconductors. Any check of this hybrid's levels against measurement, here or in the notes, used r²SCAN's step from the supercell's highest filled level to the valence-band top. None was repeated with the hybrid's own step, which is used here. That step is calculated in our DFT code, and is taken to be the same in VASP."}, "notes": ["Only the nearest neighbours are listed, so longer bonds may be left out.", "The remaining notes are on the crystal's structure and ground state.", "Without spin–orbit coupling, the gap in r²SCAN+rVV10 of a compound of Pb, Bi or Po can be far wider than the real one, as it is in PbTe and Bi₂Te₃.", "With spin–orbit coupling a gap in r²SCAN+rVV10 is usually too narrow, so it needn't be nearer the real one than the gap without."], "caution": "Some of these results are doubtful; see the notes after them.", "values": {"host_band_gap_eV": 0.72, "stable_charges": [1, -1], "further_charges_may_be_stable": true, "transition_levels": [{"charges": "+1/-1", "above_valence_band_eV": 0.67, "below_conduction_band_eV": 0.05}]}, "structure": {"cell": {"a": 6.14}, "sites": [["Pb", "4a", 0, 0, 0], ["Se", "4b", 0.5, 0.5, 0.5]], "relaxed_in": "r²SCAN+rVV10", "starting_structure": "a calculated one from the Materials Project"}, "ground_state": {"method": "r²SCAN+rVV10", "program": "our DFT code", "energy_above_hull_meV_per_atom": 0, "magnetic_order": "none"}, "notes_on_the_results": {"notes": ["Charges from +1 to −1 were calculated, in a supercell of 54 atoms whose images lie 13.0 Å apart. There, at one mean-value k-point, away from Γ, VASP relaxed eleven defect structures with PBEsol, and then, with r²SCAN+rVV10, the best at each charge that the defect held. A relaxation stops, often at its first step in the second functional, once it is predicted to gain under 4 meV more in the first or 8 meV in the second, and that gain is counted. One that runs out of steps may have up to 50 meV left. The size correction (after Kumagai and Oba) uses a static permittivity of over 200.", "VASP then ran HSE06 on three of the defect's structures and on the perfect cell, with the atoms held. Those are the states that were stable in r²SCAN or might become so, and the hybrid hasn't tested any other charge. The valence-band top is the perfect cell's highest level, moved by HSE06's own step from its k-point to the true top, and the gap of 0.7 eV is HSE06's by our DFT code. Spin–orbit coupling is left out, and may narrow that gap by up to about 1 eV. The step from the perfect cell's highest filled level to the valence-band top is 0.39 eV, by two HSE06 runs in our DFT code on r²SCAN+rVV10's structures: the perfect supercell at its one k-point, and the crystal's own cell on a k-mesh. Having only one k-point shifts that level, usually downwards through the exact exchange, and counting the step from it cancels that error.", "As the Fermi level rises through the gap, the defect's charge goes from +1 to −1. (+1/−1) lies 0.67 eV above the valence-band top and 0.05 eV below the conduction-band bottom. It takes more than one electron at once, but there the charge 0 lies 0.05 eV higher by a hydrogen-like estimate, so near that a negative U isn't shown.", "Counting from the valence-band top, the study from r²SCAN+rVV10's energies, in the same gap, has (+1/−1) at 0.59 eV.", "At a charge of +1, it has 1 Se at 1.51 Å. At a charge of −1, it has 4 Pb at 2.19 to 2.63 Å.", "The level (+1/−1) lies so near the conduction-band bottom that the charge −1 may not be stable.", "The remaining notes are on the crystal's structure and ground state.", "The crystal's relaxation began in space group Pnma with 8 atoms in the primitive cell, and ended within 0.03 Å of the higher symmetry of space group Fm-3m.", "An estimate puts this formula's other structure higher. It rests on a stored DFT result in our DFT code's r²SCAN+rVV10."]}, "run_times": {"this_property": ["Our DFT code, r²SCAN single point, 2 runs (2 atoms): 3 s (6×6×6 k-mesh) and 4 s (9×9×9 k-mesh) on 4 vCPUs (AMD EPYC).", "Our DFT code, r²SCAN single point with band energies, 3 runs (2 atoms, 7×7×7 k-mesh): from 3 s (bands at 73 k-points) to 4 s (bands at 4 k-points) on 4 vCPUs (AMD EPYC), summing to 10 s.", "Our DFT code, HSE06 single point (2 atoms, 6×6×6 k-mesh): 6 s on 16 vCPUs (AMD EPYC).", "Our DFT code, r²SCAN DFPT Γ-point phonons, permittivity and Born charges with their ground state (2 atoms, 9×9×9 k-mesh, further k-points of its own for the field's response): 20 s on 4 vCPUs (AMD EPYC).", "Our DFT code, r²SCAN DFPT Γ-point phonons with their ground state (2 atoms, 14×14×14 k-mesh): 7 s on 16 vCPUs (AMD EPYC).", "pydefect, finite-size charge corrections, 13 runs: 2 to 3 s each on 4 vCPUs (AMD EPYC), summing to 28 s.", "Our DFT code, HSE06 single point of the perfect supercell for the step to the valence-band top (54 atoms, 1 k-point): 32 s on 16 vCPUs (Intel Xeon).", "Our DFT code, HSE06 single point with band edges for the step to the valence-band top (2 atoms, 392 k-points): 12 s on 16 vCPUs (Intel Xeon).", "Its runs, timed or not, include those on the perfect crystal, and the semilocal search for the defect's structures."]}}